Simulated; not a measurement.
{"formula": "Y2PdZn3Al4", "space_group": "P-4m2", "property": "relaxed structure and formation energy", "method": {"name": "r²SCAN", "program": "dft", "known_error": "On alloys and other crystals with few anions or none in our tests, it missed measured formation enthalpies by 0.05 eV per atom and volumes by 1.5% on average. Its competing phases and elements may have used any of our builds. Put on one zero, their energies agreed within 0.13 meV per atom in nine of ten, but about one magnetic run in fifty ended in another state."}, "notes": ["A learned potential took the relaxation's first steps, and DFT finished it. No distortion of lower symmetry was looked for, except any that an order of spins or orbitals brings, so the crystal may be unstable against one.", "The hull is built from a list of measured and predicted phases of these elements, in the same method. Most of those were relaxed by a learned potential and then loosely by DFT, which in a few left the potential's cell as it was.", "In our tests the cohesive energies of 22 transition metals missed by 0.4 eV per atom on average, and a compound carries its elements' errors in proportion.", "The states at the Fermi level are averaged over about 0.1 eV.", "A label such as Zn1 counts that element's sites, in the structure's order.", "Our list of phases has no other structure of this formula, so none was compared."], "values": {"formation_energy_eV_per_atom": -0.549, "energy_above_hull_meV_per_atom": 48, "cohesive_energy_eV_per_atom": 3.66, "band_gap_eV": 0.0, "states_at_fermi_level_per_eV_per_atom": 0.39, "unenhanced_sommerfeld_coefficient_mJ_per_K2_per_mol_of_atoms": 0.91, "density_g_per_cm3": 5.35, "volume_Å3_per_atom": 18.26, "magnetic_order": "none", "dimensions_of_bonding": 3, "is_polar": false, "nearest_neighbours_Å": {"Zn–Al": 2.44, "Pd–Al": 2.49, "Y–Zn": 3.15}, "neighbours": {"Y": "6 Zn (4 at 3.15 and 2 at 3.37 Å), 8 Al (4 at 3.19 and 4 at 3.38 Å) and 2 Pd at 3.37 Å", "Pd": "4 Al at 2.49 Å, 4 Zn at 2.93 Å and 4 Y at 3.37 Å [distorted cuboctahedron]", "Zn1": "4 Al at 2.49 Å, 4 Pd at 2.93 Å and 4 Y at 3.37 Å [distorted cuboctahedron]", "Zn2": "5 Al (1 at 2.44 and 4 at 2.56 Å) and 4 Y at 3.15 Å", "Al1 and Al2": "4 Zn at 2.56 Å, 4 Al at 2.93 Å and 4 Y at 3.38 Å [distorted cuboctahedron]", "Al3": "3 Zn (1 at 2.44 and 2 at 2.49 Å), 2 Pd at 2.49 Å and 4 Y at 3.19 Å"}, "lowest_mixture_of_other_formulas": [{"formula": "YZn2Al2", "space_group": "I4/mmm", "share_of_atoms": 0.625, "formation_energy_eV_per_atom": -0.467, "structure_is_by_analogy": true}, {"formula": "YPd2Al3", "space_group": "P6/mmm", "share_of_atoms": 0.3, "formation_energy_eV_per_atom": -0.902, "structure_is_by_analogy": true}, {"formula": "YZn2", "space_group": "Imma", "share_of_atoms": 0.075, "formation_energy_eV_per_atom": -0.453, "structure_is_by_analogy": true}], "energy_above_that_mixture_meV_per_atom": 48}, "structure": {"cell": {"a": 4.137, "c": 10.667}, "sites": [["Y", "2g", 0, 0.5, 0.2495], ["Pd", "1a", 0, 0, 0], ["Zn", "1b", 0.5, 0.5, 0], ["Zn", "2g", 0, 0.5, 0.6412], ["Al", "1c", 0.5, 0.5, 0.5], ["Al", "1d", 0, 0, 0.5], ["Al", "2g", 0, 0.5, 0.8698]], "relaxed_in": "r²SCAN", "before_relaxation": {"source": "a calculated one from the Alexandria database", "space_group": "P-4m2", "cell": {"a": 4.119, "c": 10.939}, "sites": [["Y", "2g", 0, 0.5, 0.2532], ["Pd", "1a", 0, 0, 0], ["Zn", "1b", 0.5, 0.5, 0], ["Zn", "2g", 0, 0.5, 0.6411], ["Al", "1c", 0.5, 0.5, 0.5], ["Al", "1d", 0, 0, 0.5], ["Al", "2g", 0, 0.5, 0.8656]]}}, "notes_on_the_results": {"notes": ["The formation energy is relative to hcp Y (ferromagnetic in r²SCAN, unlike the real metal; the moments lower that metal by about 40 meV per Y atom), fcc Pd (ferromagnetic in r²SCAN, unlike the real metal; the moments lower that metal by about 10 meV per Pd atom), hcp Zn and fcc Al.", "No lower state came from starting with parallel or opposed spins."]}, "run_times": {"relaxation_and_ground_state": ["The learned potential PET-MAD, first guess at the structure, which DFT may not use (10 atoms): 13 s on 4 vCPUs (AMD EPYC).", "r²SCAN single point, 8 runs (10 atoms): from 9 s (196 k-points, light settings) to 37 s (196 k-points, spin-polarised, light settings) on 4 vCPUs, summing to 2.4 min.", "r²SCAN single point, 4 runs (20 atoms, spin-polarised, light settings): from 16 s (98 k-points) to 22 s (108 k-points) on 16 vCPUs (AMD EPYC), summing to 72 s.", "r²SCAN relaxation (10 atoms, 200 k-points, 5 steps): 22 s on 4 vCPUs (Intel Xeon).", "r²SCAN relaxation (10 atoms, 486 k-points, 5 steps): 11 s on 16 vCPUs (AMD EPYC).", "r²SCAN single point with band energies (10 atoms, 256 k-points, bands at 126 k-points): 11 s on 16 vCPUs (AMD EPYC).", "Together these used 37 vCPU-minutes."]}}